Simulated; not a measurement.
{"step": "a step that breaks Cl226–H227 and forms O83–H227 and Si134–Cl226, which the search gave in place of Si–O + HCl → Si–Cl + H–O", "site": "one of the stack's own Si–O bonds", "place": "1.3 Å into the amorphous SiO₂ from interface 1, amorphous HfO₂ under amorphous SiO₂", "stack": "amorphous HfO₂ on amorphous SiO₂", "model": "The clean cell has 225 atoms and is 11.0 × 11.0 Å in the plane. It repeats 12 Å of amorphous HfO₂ and 12 Å of amorphous SiO₂, with no vacuum. The periodic stack has 12 Å of amorphous HfO₂ and 12 Å of amorphous SiO₂, with two abrupt interfaces and no hydrogen. Both glasses were melted and quenched together, with walls to keep their cations from mixing, on the learned potential NEP89, and then annealed on the learned potential PET-MAD, while a restraint kept the layers from polarising along the normal. This one was chosen from 12 that r²SCAN relaxed, by their energies, gaps, built-in fields and odd coordinations. r²SCAN aged it by keeping whichever of 441 local disturbances lowered it, and relaxed its atoms and its period at a fixed area. It is one model of many possible local structures.", "method": "Plane-wave PAW DFT in our DFT code, with waves that fade out about a cutoff of 510 eV and end at 561, the one k-point (¼, ¼, ¼) and 0.01 eV of Gaussian smearing. A model of springs sketched routes for this step, with its possible partners and the sides from which they meet. PET-MAD and another learned potential followed those, and proposed 3 routes. The meta-GGA r²SCAN took a single point at each one's top, and relaxed the ends of each, with all atoms free in a fixed lattice. It ran a climbing-image nudged elastic band of five inner images on 1 of them. That path dipped under an end, so it was run again from the dip. The screened hybrid HSE06 then relaxed that route's ends and band again. The values in the double range-separated hybrid HISS are single points on HSE06's structures. The values in r²SCAN+rVV10 and the GGA RPBE are single points on r²SCAN's structures. The periodic images of each stage's fitted dipole are removed by this study's own model of layered dielectrics. Every functional's start, top and end were solved with a search for lower electronic states. This is one step at one site of one model, and another mechanism can be lower. The energies have no vibrations, tunnelling or temperature.", "known_errors": "Against 10 measured activation energies of H₂'s reaction with dangling bonds and of the H's loss, with zero-point terms, HSE06 was 0.35 eV off on average (16% of their size). That missed our marks, but beat predicting no change between like cases. The others' mean misses were: HISS 0.36 eV (17%), r²SCAN 0.39 eV (18%). At the Si and Ge of a channel, its barriers counted from H₂ in the gas were on average 0.33 eV too low (21%), and its energies to free an H atom 0.48 eV too high (18%). Some of the measured barriers count from H₂ dissolved in the oxide, which could move that first error by 0.1 eV (6%) either way. Those are all in Si, SiGe, SiC or SiO₂, and no other material's, passivant's or step's energy was checked. In 162 cases drawn at random, a wider search from another seed found a top over 0.1 eV lower in r²SCAN for 11, by up to 1.05 eV (65% of its barrier). In 124 cases, VASP's r²SCAN barrier on the same structures differed by 0.01 eV on average (0.9%).", "notes": ["The path was begun for the named step, so a more direct one between these ends can be much lower.", "In HSE06 and r²SCAN the step between the relaxed ends differs from its name, as O83–Si134 is bonded at both ends.", "In HSE06 the path from the end has to climb at least 0.51 eV out of a well past the top, which is more than its barrier. So no rate is given that way.", "In HSE06 the path passes a well of at least 0.51 eV, so it is more than one step, and only one of its tops was climbed.", "In r²SCAN the path from the end has to climb at least 1.44 eV out of a well past the top, which is more than its barrier. So no rate is given that way.", "In r²SCAN the path passes a well of at least 1.44 eV, so it is more than one step, and only one of its tops was climbed."], "conventions": "The reaction energy is the end's less the start's. Each is this route's own local minimum, with the reactants or the products side by side, and their lowest form can lie well under it. Atoms keep their numbers in the clean stack, but for added ones and the site's own H, which follow those, and z runs across the layers. Each near atom is given in one periodic image, so a bond may cross the cell's edge. An IAO charge is an atom's charge in our DFT code's intrinsic atomic orbitals.", "bonds_in_HSE06": {"broken": ["Cl226–H227"], "formed": ["O83–H227", "Si134–Cl226"]}, "barrier_eV": {"HSE06": 2.65, "HISS": 2.79, "r²SCAN": 2.72, "r²SCAN+rVV10": 2.72, "RPBE": 2.66}, "reverse_barrier_eV": {"HSE06": 0.18, "HISS": 0.18, "r²SCAN": 0.18, "r²SCAN+rVV10": 0.18, "RPBE": 0.29}, "reaction_energy_eV": {"HSE06": 2.46, "HISS": 2.61, "r²SCAN": 2.54, "r²SCAN+rVV10": 2.55, "RPBE": 2.36}, "eV over the neutral site alone and HCl in the gas": {"start": {"HSE06": 0.77, "HISS": 0.67, "r²SCAN": 0.44, "r²SCAN+rVV10": 0.09, "RPBE": 1.42}, "top": {"HSE06": 3.41, "HISS": 3.46, "r²SCAN": 3.17, "r²SCAN+rVV10": 2.82, "RPBE": 4.07}, "end": {"HSE06": 3.23, "HISS": 3.28, "r²SCAN": 2.98, "r²SCAN+rVV10": 2.64, "RPBE": 3.78}}, "agreement_of_the_functionals": {"spread_of_the_barrier": "0.14 eV, or 5% of HSE06's barrier", "all_give_the_reaction_energy_one_sign": true}, "paths": {"HSE06": {"distance_along_it_angstrom": [0.0, 2.05, 5.42, 8.89, 12.38, 15.48, 16.65], "uncorrected_energy_eV": [0.0, 1.03, 0.94, 2.26, 1.76, 2.65, 2.46], "lengths_angstrom": {"O83–Si134": [1.67, 1.68, 1.66, 1.71, 1.69, 1.79, 1.84], "O83–H227": [2.68, 2.71, 2.92, 1.35, 3.12, 1.1, 1.0], "Si134–Cl226": [4.27, 3.85, 4.02, 3.7, 2.4, 2.09, 2.06], "Cl226–H227": [1.29, 1.33, 1.3, 3.8, 4.64, 3.61, 3.22]}}, "r²SCAN": {"distance_along_it_angstrom": [0.0, 1.14, 4.7, 8.02, 11.15, 13.68, 14.92], "uncorrected_energy_eV": [0.0, 0.23, 2.7, 1.28, 1.25, 2.73, 2.54], "lengths_angstrom": {"O83–Si134": [1.67, 1.67, 1.8, 1.69, 1.7, 1.8, 1.85], "O83–H227": [2.66, 2.16, 1.01, 2.99, 3.31, 1.1, 1.0], "Si134–Cl226": [4.27, 4.12, 3.53, 3.86, 2.14, 2.1, 2.07], "Cl226–H227": [1.29, 1.28, 2.06, 4.58, 5.23, 3.6, 3.25]}}}, "hydrogen's_vibrations_in_r²SCAN": {"moving_atoms_with_all_others_held": ["H227"], "harmonic_modes_per_cm": {"start": [446, 572, 2669], "top": [363, 1368, 1798], "end": [901, 1074, 3075]}, "note": "The top's unstable mode needs atoms that are held here, so it isn't among these, and the top's zero-point term keeps a mode too many.", "zero_point_energy_to_add_eV": {"barrier": {"H": -0.01, "D": -0.007}, "reverse_barrier": {"H": -0.094, "D": -0.067}, "reaction_energy": {"H": 0.084, "D": 0.06}}}, "rates": {"about": "Estimates as (kT/h) exp(−barrier/kT), with any zero-point term above, and with no entropy or tunnelling. They are for atoms that already lie as at that end, so the supply of a reactant isn't in them. A barrier under 0.15 eV has none, nor has a path with no top between its ends, or an end that is held or that lies over a dip. The isotope ratio is from the harmonic partition functions of the modes above. An error of 0.1 eV is a factor of 18 at 125 °C, and of 6 at 400 °C.", "forward at 125 °C": {"log10_per_second": {"HSE06": -20.5, "HISS": -22.3, "r²SCAN": -21.4, "r²SCAN+rVV10": -21.4, "RPBE": -20.6}, "spread_in_decades": 1.8, "rate_over_that_with_D_for_every_moving_H": 1.2}, "forward at 400 °C": {"log10_per_second": {"HSE06": -6.6, "HISS": -7.7, "r²SCAN": -7.1, "r²SCAN+rVV10": -7.1, "RPBE": -6.7}, "spread_in_decades": 1.1, "rate_over_that_with_D_for_every_moving_H": 1.1}}, "electrons_in_HSE06": {"gap of amorphous HfO₂, eV": 5.55, "start": {"iao_charges": {"Cl226": -0.18, "H227": 0.21, "O83": -0.89, "Si134": 1.81}, "localised orbitals over the valence edge of amorphous HfO₂": [{"eV": -0.28, "spin": "both", "filling": 1.0, "largest_shares": {"Cl226": 0.21, "O107": 0.13, "O119": 0.08, "O80": 0.07}}, {"eV": -0.06, "spin": "both", "filling": 1.0, "largest_shares": {"Cl226": 0.37, "O44": 0.1, "O97": 0.09}}]}, "top": {"iao_charges": {"Cl226": -0.28, "H227": 0.4, "O83": -0.78, "Si134": 1.62}, "localised orbitals over the valence edge of amorphous HfO₂": [{"eV": 0.11, "spin": "both", "filling": 1.0, "largest_shares": {"Cl226": 0.53, "O111": 0.18}}, {"eV": 0.42, "spin": "both", "filling": 1.0, "largest_shares": {"Cl226": 0.55, "O196": 0.17, "O95": 0.09}}]}, "end": {"iao_charges": {"Cl226": -0.26, "H227": 0.43, "O83": -0.74, "Si134": 1.61}, "localised orbitals over the valence edge of amorphous HfO₂": [{"eV": -0.19, "spin": "both", "filling": 1.0, "largest_shares": {"Cl226": 0.46, "O111": 0.15, "O95": 0.1}}, {"eV": 0.17, "spin": "both", "filling": 1.0, "largest_shares": {"Cl226": 0.51, "O196": 0.19, "O95": 0.08}}]}}, "ends_in_HSE06": {"start": [{"atom": "Cl226", "bonds_angstrom": {"H227": 1.291}}, {"atom": "H227", "bonds_angstrom": {"Cl226": 1.291}}, {"atom": "O83", "bonds_angstrom": {"Si131": 1.654, "Si134": 1.667, "Hf23": 2.356}, "bond_angles_degrees": [113.7, 121.0, 125.2]}, {"atom": "Si134", "bonds_angstrom": {"O95": 1.6, "O58": 1.607, "O196": 1.618, "O83": 1.667}, "bond_angles_degrees": [102.0, 104.4, 106.4, 109.7, 110.7, 122.1]}], "end": [{"atom": "Cl226", "bonds_angstrom": {"Si134": 2.062}}, {"atom": "H227", "bonds_angstrom": {"O83": 1.002}}, {"atom": "O83", "bonds_angstrom": {"H227": 1.002, "Si131": 1.743, "Si134": 1.835, "Hf23": 2.47}, "bond_angles_degrees": [88.9, 93.0, 104.1, 113.7, 116.4, 127.0]}, {"atom": "Si134", "bonds_angstrom": {"O58": 1.643, "O95": 1.684, "O196": 1.73, "O83": 1.835, "Cl226": 2.062}}]}, "near_atoms_in_HSE06_angstrom": {"start": {"H227": [1.72, 0.02, 0.9], "O83": [-0.45, -1.22, -0.05], "O161": [-0.56, 1.47, -0.91], "O196": [-0.69, -0.05, 2.26], "Si134": [-1.57, -0.77, 1.1], "Hf23": [-0.69, -0.06, -2.09], "Si131": [0.64, -2.42, 0.24], "O58": [-2.55, 0.29, 0.4], "O76": [1.75, -1.75, 1.23], "O47": [1.32, -0.16, -2.43], "Si155": [-0.16, 1.45, 2.72], "O71": [1.19, -2.79, -1.2], "O180": [-2.61, -1.09, -1.76], "O95": [-2.35, -2.14, 1.36], "Si153": [-3.55, -0.11, -0.85], "Cl226": [2.2, 1.1, 0.38], "O61": [-0.04, -3.62, 1.07], "O200": [1.36, 1.5, 3.3], "O209": [3.67, -1.77, -0.48], "Si148": [3.37, -1.93, 1.08], "O210": [3.15, 2.56, -2.02], "O116": [4.23, -0.81, 1.85], "O168": [-3.04, 0.35, 4.78], "O44": [3.62, 3.55, 0.72], "O94": [1.32, -3.91, 3.36], "O93": [-0.74, -0.35, 5.5], "O111": [-2.35, -2.1, 4.36], "O66": [-0.07, -2.83, 5.29], "Si123": [-1.29, -1.87, 5.56]}, "top, those over 0.1 Å from the start": {"H227": [0.0, 0.0, 0.0], "O83": [-0.35, -1.04, 0.02], "O161": [-0.2, 1.27, -0.66], "O196": [-0.62, 0.4, 1.97], "Si134": [-1.59, -0.78, 1.29], "Hf23": [-0.7, -0.02, -2.21], "Si155": [0.05, 1.67, 2.66], "O71": [1.15, -2.67, -1.26], "O95": [-2.51, -2.1, 0.77], "Cl226": [-0.92, -1.97, 2.88], "O61": [0.03, -3.69, 0.88], "O200": [1.63, 1.64, 3.08], "O209": [3.63, -1.65, -0.49], "O210": [3.12, 2.49, -1.95], "O168": [-2.7, 0.34, 4.25], "O93": [-0.72, -0.44, 5.63], "O111": [-2.63, -2.16, 4.96], "O66": [-0.17, -2.98, 5.41], "Si123": [-1.29, -1.94, 5.82]}, "end, those over 0.1 Å from the start": {"H227": [0.3, -0.41, 0.32], "O83": [-0.26, -1.15, -0.05], "O161": [-0.4, 1.48, -0.83], "O196": [-0.3, 0.31, 1.75], "Si134": [-1.51, -0.83, 1.26], "Hf23": [-0.69, 0.06, -2.16], "Si131": [0.73, -2.57, 0.16], "O58": [-2.47, 0.29, 0.53], "O76": [1.77, -1.88, 1.17], "Si155": [0.16, 1.62, 2.55], "O71": [1.2, -2.83, -1.32], "O180": [-2.53, -0.99, -1.75], "O95": [-2.42, -2.15, 0.74], "Si153": [-3.46, -0.09, -0.73], "Cl226": [-0.91, -1.91, 2.91], "O61": [-0.02, -3.78, 0.88], "O200": [1.72, 1.7, 3.01], "O209": [3.64, -1.67, -0.52], "O210": [3.09, 2.5, -1.89], "O168": [-2.7, 0.31, 4.19], "O44": [3.58, 3.66, 0.77], "O93": [-0.76, -0.47, 5.68], "O111": [-2.63, -2.18, 4.97], "O66": [-0.18, -2.99, 5.42], "Si123": [-1.31, -1.99, 5.85]}}, "other_routes_in_r²SCAN": ["Its end relaxed to the start's bonds, or most of the way.", "Its start relaxed to quite another structure."], "run_times": ["r²SCAN relaxation in our DFT code (225 atoms): 109 s on 16 vCPUs (AMD EPYC).", "r²SCAN single point with a search for lower states in our DFT code (225 atoms): 203 s on 16 vCPUs (AMD EPYC).", "sketches of the reaction's routes from a model of springs: 4 s on 2 vCPUs (AMD EPYC).", "searches for saddles and their ends with a learned potential, and not DFT (227 atoms): 91 s on one shared H100.", "r²SCAN single point in our DFT code, 3 runs (227 atoms): 61 to 189 s each on 16 vCPUs (AMD EPYC, Intel Xeon, Intel Xeon 6975P-C).", "r²SCAN relaxation of a reaction's end in our DFT code, 8 runs (227 atoms): 167 to 700 s each on 16 vCPUs (AMD EPYC 9755, Intel Xeon, Intel Xeon 6975P-C, Intel Xeon Platinum 8488C).", "search of the reaction's routes with the learned potential PET-MAD (227 atoms): 844 s on 16 vCPUs (AMD EPYC).", "r²SCAN elastic band in our DFT code, 2 runs (227 atoms): 1,858 to 3,818 s each on 16 vCPUs (AMD EPYC, Intel Xeon 6975P-C).", "r²SCAN single point with a search for lower states in our DFT code, 3 runs (227 atoms): 15 s each on one H100.", "HSE06 relaxation in our DFT code (225 atoms): 633 s on 16 vCPUs (AMD EPYC).", "HSE06 single point with a search for lower states in our DFT code (225 atoms): 48 s on one H200.", "HSE06 relaxation of a reaction's end in our DFT code, 2 runs (227 atoms): 17 to 19 s each on one H100.", "HSE06 elastic band in our DFT code (227 atoms): 223 s on one H100.", "HSE06 single point with a search for lower states in our DFT code, 3 runs (227 atoms): 48 to 49 s each on one H100.", "HISS single point with a search for lower states in our DFT code, 3 runs (227 atoms): 65 to 67 s each on one H100.", "HISS single point with a search for lower states in our DFT code (225 atoms): 75 s on one H200.", "RPBE single point with a search for lower states in our DFT code, 3 runs (227 atoms): 11 s each on one H100.", "RPBE single point with a search for lower states in our DFT code (225 atoms): 91 s on 16 vCPUs (AMD EPYC).", "r²SCAN+rVV10 single point with a search for lower states in our DFT code, 3 runs (227 atoms): 12 to 13 s each on one H100.", "r²SCAN+rVV10 single point with a search for lower states in our DFT code (225 atoms): 117 s on 16 vCPUs (AMD EPYC).", "r²SCAN displacements of hydrogen in our DFT code, 3 runs (227 atoms): 163 to 183 s each on 16 vCPUs (AMD EPYC)."]}